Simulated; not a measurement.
{"formula": "MgNiF6", "space_group": "R-3m", "property": "relaxed structure and formation energy", "method": {"name": "r²SCAN+U+rVV10 (U = 2.4 eV on Ni)", "program": "dft", "known_error": "On oxides and halides with a U in our tests, it missed measured formation enthalpies by 0.03 eV per atom and volumes by 2% on average; but in 131 F-rich crystals, r²SCAN+rVV10, mostly without a U, made every volume smaller than the measured one, by 6% on average. Its competing phases and elements may have used any of our builds. Put on one zero, their energies agreed within 0.13 meV per atom in nine of ten, but about one magnetic run in fifty ended in another state."}, "notes": ["The hull is built from a list of measured and predicted phases of these elements, in the same method. Most of those were relaxed by a learned potential and then loosely by DFT, which in a few left the potential's cell as it was.", "The energies of the metals with a U, and of O₂, F₂ and Cl₂, each have a shift that is fitted to measured formation enthalpies.", "In our tests on fluorides of Cr and Co, the method favoured the metal's higher valence by about 0.2 eV per metal atom, which bears on the energy above the hull.", "The formation energy is relative to hcp Mg, Ni's fitted energy and F₂'s fitted energy.", "In a compound of low-spin Fe, Co or Ni without moments, the gap in r²SCAN+U+rVV10 can be too wide as well as too narrow."], "caution": "Some of these results are doubtful; see the notes after them.", "structure": {"cell": {"a": 8.431, "c": 5.238}, "sites": [["Mg", "3a", 0, 0, 0], ["Ni", "3b", 0, 0, 0.5], ["F", "18h", 0.0944, 0.9056, 0.7141]], "relaxed_in": "r²SCAN+U+rVV10 (U = 2.4 eV on Ni)", "before_relaxation": {"source": "a guess, made by putting other elements into another crystal's structure, and relaxing or resizing it with learned potentials", "space_group": "R-3m", "cell": {"a": 8.14, "c": 5.285}, "sites": [["Mg", "3a", 0, 0, 0], ["Ni", "3b", 0, 0, 0.5], ["F", "18h", 0.0978, 0.9022, 0.7132]]}}, "values": {"formation_energy_eV_per_atom": -2.263, "energy_above_hull_meV_per_atom": 149, "band_gap_eV": 2.59, "gap_is_direct": false, "least_direct_gap_eV": 2.66, "density_g_per_cm3": 3.04, "volume_Å3_per_atom": 13.44, "magnetic_order": "none", "dimensions_of_bonding": 1, "is_polar": false, "nearest_neighbours_Å": {"Ni–F": 1.78, "Mg–F": 2.04}, "neighbours": {"Mg": "6 F at 2.04 Å", "Ni": "6 F at 1.78 Å [NiF₆ octahedron, angles 84 to 96°]", "F": "1 Ni at 1.78 Å and 1 Mg at 2.04 Å"}, "shortest_distances_of_other_pairs_Å": {"Mg–Ni": 2.62}, "lowest_mixture_of_other_formulas": [{"formula": "NiF3", "space_group": "R-3", "share_of_atoms": 0.5, "formation_energy_eV_per_atom": -1.844, "structure_is_from": "the Materials Project"}, {"formula": "MgF2", "space_group": "P4_2/mnm", "share_of_atoms": 0.375, "formation_energy_eV_per_atom": -3.853, "structure_is_from": "the Materials Project"}, {"formula": "F2", "share_of_atoms": 0.125}], "energy_above_that_mixture_meV_per_atom": 104}, "notes_on_the_results": {"notes": ["DFT reaches this structure both by itself and after a learned potential has taken the relaxation's first steps. No distortion of lower symmetry was looked for, except any that an order of spins or orbitals brings, so the crystal may be unstable against one.", "In a separate calculation of its elastic constants at 0 K, a strain lowered the structure's energy, so it came out mechanically unstable. These values are for it undistorted.", "Through its 6 F, Mg shares faces with 2 Ni. Through its 6 F, Ni shares faces with 2 Mg.", "The strongest bonds, judged by their lengths, form chains, and the shortest contact between those is F–F at 2.45 Å.", "The crystal lies 149 meV per atom above another structure of this formula, one from the Materials Project in space group R-3. That structure has a formation energy of −2.412 eV per atom and 10.7 Å³ per atom, and is listed with 8 atoms in its primitive cell. On its own mesh of k-points, that structure's gap is 2.5 eV in r²SCAN+U+rVV10.", "The relaxed crystal is itself among the listed phases, one built by analogy with a form of SrNiF₆.", "No moments survive from a start with parallel spins.", "Occupations of the d shells' natural orbitals, out of 1 for each spin, with U = 2.4 eV on Ni: Ni, 1.00 × 3, 0.47 × 2 in both spins.", "The band gap is indirect, from Γ to the zone-boundary point k = (0, 1, 0.5). The least direct gap lies at the zone-boundary point k = (0, 1, 0.5). Here k is in the reciprocal axes of the conventional cell."]}, "run_times": {"relaxation_and_ground_state": ["The learned potential PET-OMat, first guess at the structure, which DFT may not use (8 atoms): 13 s on 4 vCPUs (AMD EPYC).", "r²SCAN+U+rVV10 single point, 3 runs (8 atoms, spin-polarised): from 5 s to 14 s (both of those: 80 k-points) on 4 vCPUs, summing to 29 s.", "r²SCAN+U+rVV10 relaxation, 4 runs (8 atoms): from 6 s (5×5×5 k-mesh, 2 steps) to 19 s (80 k-points, 8 steps) on 4 vCPUs, summing to 43 s.", "r²SCAN+U+rVV10 relaxation (8 atoms, 7×7×7 k-mesh, 2 steps): 7 s on 16 vCPUs (Intel Xeon).", "r²SCAN+U+rVV10 single point with band energies, 2 runs (8 atoms, 7×7×7 k-mesh): 4 s (bands at 6 k-points) and 11 s (bands at 66 k-points) on 4 vCPUs.", "Together these used 8.5 vCPU-minutes."]}}